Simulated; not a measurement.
{"formula": "Rb3Ce(PO4)2", "space_group": "P-3m1", "property": "relaxed structure and formation energy", "method": {"name": "r²SCAN+U (U = 1 eV on Ce)", "program": "dft", "known_error": "On oxides and halides of Ce and uranium in our tests, it missed measured formation enthalpies by 0.04 eV per atom on average."}, "notes": ["The hull is built from a list of measured and predicted phases of these elements, in the same method. Most of those were relaxed by a learned potential and then loosely by DFT, which in a few left the potential's cell as it was.", "The energies of the metals with a U, and of O₂, F₂ and Cl₂, each have a shift that is fitted to measured formation enthalpies.", "A label such as Rb1 counts that element's sites, in the structure's order.", "The formation energy is relative to bcc Rb, Ce's fitted energy, black P (measured enthalpies usually start from red P or else from white P, which lies higher) and O₂'s fitted energy.", "Our list of phases has no other structure of this formula, so none was compared.", "The electrons with a U may settle in several states, and this is the lowest that a search found in this cell. The moment on Ce is the spin alone, without the orbital moment, which opposes the spin and is usually larger.", "In our tests on UO₂, CeO₂ and CeF₃, the gap in r²SCAN+U was about 1 to 3 eV too narrow (against the measured gaps in Chen and Kaltsoyannis, J. Phys. Chem. C 126, 11426, 2022; Lukens et al., Chemical Science, 2023; and Itoh et al., Journal of Luminescence, 2009).", "r²SCAN+U can choose the wrong magnetic order, or give one to a crystal that really has none."], "caution": "Some of these results are doubtful; see the notes after them.", "values": {"formation_energy_eV_per_atom": -2.85, "energy_above_hull_meV_per_atom": 0, "band_gap_eV": 2.22, "gap_is_direct": true, "least_direct_gap_eV": 2.22, "density_g_per_cm3": 4.06, "volume_Å3_per_atom": 17.15, "magnetic_order": "ferromagnetic", "kind_of_order_is_decided_in_this_method": false, "net_moment_μB_per_formula_unit": 1.0, "dimensions_of_bonding": 3, "is_polar": false, "nearest_neighbours_Å": {"P–O": 1.51, "Ce–O": 2.37, "Rb–O": 2.69}, "neighbours": {"Rb1": "12 O (6 at 3.29 and 6 at 3.43 Å)", "Rb2": "7 O (1 at 2.69 and 6 at 2.99 Å) [6 more O at 3.64 to 3.69 Å]", "Ce": "6 O at 2.37 Å [CeO₆ octahedron]", "P": "4 O (1 at 1.51 and 3 at 1.56 Å)", "O1": "1 P at 1.51 Å and 4 Rb (1 at 2.69 and 3 at 3.43 Å)", "O2": "1 P at 1.56 Å, 1 Ce at 2.37 Å and 3 Rb (2 at 2.99 and 1 at 3.29 Å)"}, "shortest_distances_of_other_pairs_Å": {"Rb–Ce": 3.9, "Rb–Rb": 3.97}, "lowest_mixture_of_other_formulas": [{"formula": "Rb3PO4", "space_group": "Pnma", "share_of_atoms": 0.571, "formation_energy_eV_per_atom": -2.431, "structure_is_from": "the Materials Project"}, {"formula": "CePO4", "space_group": "P2_1/c", "share_of_atoms": 0.429, "formation_energy_eV_per_atom": -3.373, "structure_is_from": "the Materials Project"}], "energy_above_that_mixture_meV_per_atom": -15}, "structure": {"cell": {"a": 5.85, "c": 8.099}, "sites": [["Rb", "1a", 0, 0, 0], ["Rb", "2d", "1/3", "2/3", 0.2585], ["Ce", "1b", 0, 0, 0.5], ["P", "2d", "1/3", "2/3", 0.7394], ["O", "2d", "1/3", "2/3", 0.9258], ["O", "6i", 0.1896, 0.8104, 0.671]], "relaxed_in": "r²SCAN+U (U = 1 eV on Ce)", "before_relaxation": {"source": "a calculated one from the Alexandria database", "space_group": "P-3m1", "cell": {"a": 5.886, "c": 8.286}, "sites": [["Rb", "1a", 0, 0, 0], ["Rb", "2d", "1/3", "2/3", 0.2488], ["Ce", "1b", 0, 0, 0.5], ["P", "2d", "1/3", "2/3", 0.7346], ["O", "2d", "1/3", "2/3", 0.9187], ["O", "6i", 0.189, 0.811, 0.6679]]}}, "notes_on_the_results": {"notes": ["DFT reaches this structure both by itself and after a learned potential has taken the relaxation's first steps. No distortion of lower symmetry was looked for, except any that an order of spins or orbitals brings, so the crystal may be unstable against one.", "The lowest orders that were compared lie within 1 meV per magnetic atom of each other, so in this method the crystal would order only below about 10 K, if at all, unless other pairs of spins couple more strongly.", "Through its 6 O, Ce shares corners with 6 P. Through its 4 O, P shares corners with 3 Ce. That count leaves out Rb.", "The relaxed crystal is itself among the listed phases, one built by analogy with a form of Rb₃YP₂O₈.", "The magnetic order is undecided, since the lowest states are too close to rank with confidence.", "Occupations of the f shells' natural orbitals, out of 1 for each spin, with U = 1 eV on Ce: Ce, majority 1.00, 0.03 × 3, 0.01 × 3 and minority 0.03, 0.02 × 2, 0.01 × 3, 0.00.", "The band gap is direct, at L. Both edges of the gap belong to the majority spin. The valence bands are as high at K, to within 0.01 eV."]}, "run_times": {"relaxation_and_ground_state": ["The learned potential PET-MAD, first guess at the structure, which DFT may not use (14 atoms): 10 s on 4 vCPUs (Intel Xeon).", "r²SCAN+U single point, 10 runs: from 8 s (14 atoms, 36 k-points, spin-polarised, light settings) to 34 s (14 atoms, 48 k-points, spin-polarised) on 4 vCPUs, summing to 3.9 min.", "r²SCAN+U single point, 4 runs (spin-polarised): from 13 s (14 atoms, 240 k-points) to 44 s (28 atoms, 144 k-points) on 16 vCPUs, summing to 88 s.", "r²SCAN+U search for the lowest filling of the orbitals, 3 runs (14 atoms, 18 k-points, spin-polarised, light settings): 7 to 10 s each on 4 vCPUs (AMD EPYC), summing to 24 s.", "r²SCAN+U relaxation (14 atoms, 48 k-points, spin-polarised, 8 steps): 30 s on 16 vCPUs (AMD EPYC).", "r²SCAN+U relaxation (14 atoms, 36 k-points, spin-polarised, 7 steps): 2.5 min on 4 vCPUs (Intel Xeon).", "r²SCAN+U single point with band energies, 2 runs (14 atoms, 288 k-points, spin-polarised): 14 s (bands at 24 k-points) and 17 s (bands at 47 k-points) on 16 vCPUs (AMD EPYC).", "Together these used 67 vCPU-minutes."]}}